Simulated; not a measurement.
{"material": "amorphous Si₁₈Se₈₂", "family": "selector and phase-change alloys", "design": {"base": "Se", "second": "Si", "second_percent": 18, "third": null, "third_percent": 0, "fourth": null, "fourth_percent": 0}, "nominal_atomic_percent": {"Se": 82.0, "Si": 18.0}, "method": "A learned potential (a NEP) cooled 6 melts of about 100 atoms (starting temperature 1200 K) at 0.7 K/ps, under 0.3 GPa, and another, PET-MAD, annealed them. r²SCAN+rVV10 then relaxed each glass's atoms and volume at 0 K. The melts were cooled under a load, which was chosen to bring six trial glasses near their measured densities. So fast a quench leaves more disorder than a real glass has, and the composition may really crystallise or unmix. VASP then calculated the cells in r²SCAN+rVV10 at one k-point, without spin. A cell counts as relaxed if no force is over 0.15 eV/Å. A learned potential proposes how the ions follow a strain or a field, and directions in which it slides are pinned. That can leave one cell's modulus a fifth too high. The moduli are Voigt's averages, an upper bound. Neighbours are counted within 0.4 Å of the sum of their covalent radii but not across four-membered rings, and their means are over the atoms. The mean bond length averages each kind of bond's median. The formation energy is from the elements' crystals and molecules, whose runs had their own cutoff and k-meshes, with no correction. The electrons' responses are plain r²SCAN's. The spectrum is of independent electrons on a finer mesh, with the empty bands raised by HSE06's shift. Tauc's line is fitted where α is 100,000 to 400,000 per cm. The index is at 1550 nm, from that spectrum alone. The index leaves out the defects' absorption, below the Tauc gap or under 0.25 eV in r²SCAN. A nearly gapless cell's index can be a fifth from the others'.", "check_against_measurements": {"summary": "Against measurements on chalcogenide films and glasses, this method's mean error, and its root-mean-square error in a change, were: density 3% low and 4% (32 cases, and 1 with no value); Young's modulus 14% low and 20% (32 cases); index 7% high and 11% (18 cases); dielectric constant κ 4% high and 24% (8 cases, and 2 with no value); Tauc gap 22% low and 29% (27 cases). Over amorphous materials of all sorts, they were 1% high and 2% for 50 bond lengths, and 1% high and 13% for 53 coordination numbers. Between like materials the Tauc gap did no better than predicting no change. There were too few cases to judge dielectric constant κ. No formation energy or thermal conductivity was compared.", "properties": {"density": {"bar": "met", "least_change_taken_as_resolved": "10%"}, "Young's modulus": {"bar": "missed, with an error in a change of 20%, against a bar of 13% and 44% for predicting no change", "least_change_taken_as_resolved": "22%"}, "refractive index": {"bar": "missed, with an error in a change of 11%, against a bar of 3.5% and 22% for predicting no change", "least_change_taken_as_resolved": "13%"}, "mean bond length": {"bar": "missed, with an error in a change of 2.7% among films, against a bar of 2% and 22% for predicting no change", "least_change_taken_as_resolved": "4%"}, "mean coordination number": {"bar": "missed, with an error in a change of 13% (15% among films), against a bar of 10% and 69% for predicting no change", "least_change_taken_as_resolved": "17%"}}, "failed": {"Tauc gap, between like materials": "an error in a change of 29%, against a bar of 9% and 24% for predicting no change"}}, "remarks": ["Tauc's line is fitted to the cells' mean r²SCAN spectrum of independent electrons, raised by that much, where α is 100,000 to 400,000 cm⁻¹."], "density_g_per_cm3": {"mean": 3.733, "standard_error": 0.019, "cells": 6}, "youngs_modulus_gpa": {"mean": 11.042, "standard_error": 0.236, "cells": 6}, "refractive_index": {"mean": 2.333, "standard_error": 0.021, "cells": 4}, "static_dielectric_constant": {"mean": 6.913, "standard_error": 0.237, "cells": 4}, "tauc_gap_ev": {"mean": 1.685, "standard_error": 0.094, "cells": 4}, "mean_coordination": {"mean": 2.36, "standard_error": 0.0, "cells": 6}, "mean_bond_length_angstrom": {"mean": 2.318, "standard_error": 0.001, "cells": 6}, "formation_energy_ev_per_atom": {"mean": -0.18, "standard_error": 0.003, "cells": 6}, "reuss_lower_bound_on_youngs_modulus_gpa": 8.763, "neighbours": {"Se": {"Se": {"number": 1.122, "median_distance_angstrom": 2.363}, "Si": {"number": 0.878, "median_distance_angstrom": 2.289}}, "Si": {"Se": {"number": 4.0, "median_distance_angstrom": 2.289}}}, "spectrum": {"note": "Near and below the gap it includes the defect states that so fast a quench leaves.", "photon_energy_ev": [0.7, 1.2, 1.7, 2.2, 2.7, 3.2, 3.7, 4.2, 4.7], "epsilon_2": [0.0, 0.0, 0.043, 0.587, 2.208, 3.669, 4.64, 5.339, 5.265]}, "notes_on_the_results": {"remarks": ["HSE06's highest filled and lowest empty levels at Γ, which may be a defect's, lie 2.19, 1.62, 2.14, 1.99 eV apart in the cells. It puts the six levels on each side of the gap 0.67 eV further apart, on average, than r²SCAN does.", "The cells' own indices are 2.332, 2.380, 2.279, 2.338, and those cells' mean density is 3.750 g/cm³."]}, "run_times": ["melt and quench on a learned NEP in LAMMPS, and an anneal on PET-MAD-S 1.6, 6 runs (100 atoms): 1,277 to 1,557 s each on 4 vCPUs (AMD EPYC).", "r²SCAN+rVV10 relaxation in VASP, 6 runs (100 atoms): 349 to 2,052 s each on 16 vCPUs (AMD EPYC, Intel Xeon).", "r²SCAN response to a field in VASP, 4 runs (100 atoms): 1,764 to 2,691 s each on 16 vCPUs (AMD EPYC).", "r²SCAN+rVV10 force constants in VASP, 4 runs (100 atoms): 453 to 667 s each on 16 vCPUs (AMD EPYC, Intel Xeon).", "r²SCAN+rVV10 elastic constants in VASP, 6 runs (100 atoms): 716 to 1,520 s each on 16 vCPUs (AMD EPYC).", "HSE06 levels in VASP, 4 runs (100 atoms): 195 to 295 s each on 16 vCPUs (AMD EPYC).", "r²SCAN optical spectrum in VASP, 4 runs (100 atoms): 417 to 703 s each on 16 vCPUs (AMD EPYC)."]}